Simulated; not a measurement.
{"formula": "Ca2Ir4GeSi3", "space_group": "P-4m2", "property": "optical response and colour of a metal", "method": {"name": "r²SCAN", "program": "dft", "known_error": "In our tests on 21 metals, its reflectance near 633 nm missed the measured one by 4 percentage points in the median, but by 19 to 28 in copper, TiN and AuAl₂, and in an earlier test by 38 in VN."}, "notes": ["The spectrum is that of independent particles, without local fields or spin–orbit coupling. The free electrons' damping isn't calculated, but taken as 0.1 eV. The transitions between bands are smeared by 0.1 eV, and their lifetimes, which would smooth peaks and dips, are left out.", "A reflectance is a flat surface's at normal incidence, and the colour is that of its mirror reflection in daylight. They and ε are means over polarisations. The film is free-standing and has that mean ε, and the sunlight is AM1.5G. The sphere is far smaller than the wavelength, and a value for a range is a mean over photon energy.", "The lowest plasmon is taken as the first energy at which ε₁ rises through zero with an ε₂ under 2, or under 5 if that zero is sharp. The strongest peak of energy loss can lie far higher. Over 8 eV ε₁ often grazes zero, so the plasmon can be many eV wide, and another zero could have counted. Its energy hasn't been tested against measurement."], "values": {"unscreened_plasma_energy_of_free_electrons_eV": 4.08, "least_unscreened_plasma_energy_over_polarisations_eV": 2.19, "polarisation_of_plasmon_and_onset": "across c", "lowest_plasmon_eV": 19.24, "interband_onset_eV": null, "reflectance_percent": {"450 nm": 49, "550 nm": 55, "633 nm": 57, "650 nm": 57}, "permittivity_at_633_nm": {"ε1": -4.4, "ε2": 17}, "interband_ε2": {"0.5 eV": 48, "0.75 eV": 45, "1 eV": 34, "1.25 eV": 33, "1.5 eV": 27, "2 eV": 16, "3 eV": 10, "5 eV": 6.2}, "plasmonic_quality_−ε1/ε2_at_633_nm": 0.26, "colour_CIELAB": {"L*": 79, "a*": 2, "b*": 6, "C*": 6}, "sunlight_absorbed_by_an_opaque_piece_percent": 41, "daylight_through_a_10_nm_film_percent": 32, "width_of_hyperbolic_range_eV": 0.0, "absorption_of_a_small_sphere_in_water_um2_per_um3": {"400 to 700 nm": 20, "700 to 1350 nm": 5.7}, "mean_interband_ε2_from_800_to_2500_nm": 37}, "structure": {"cell": {"a": 4.14, "c": 9.917}, "sites": [["Ca", "2g", 0, 0.5, 0.2496], ["Ir", "1a", 0, 0, 0], ["Ir", "1b", 0.5, 0.5, 0], ["Ir", "2g", 0, 0.5, 0.6323], ["Ge", "1c", 0.5, 0.5, 0.5], ["Si", "1d", 0, 0, 0.5], ["Si", "2g", 0, 0.5, 0.8749]], "relaxed_in": "r²SCAN", "starting_structure": "a calculated one from the Alexandria database"}, "ground_state": {"method": "r²SCAN", "program": "dft", "energy_above_hull_meV_per_atom": 53, "magnetic_order": "none"}, "notes_on_the_results": {"notes": ["The free electrons' plasma energy is 4.08 eV (4.8 across c and 2.2 along c). The plasmon is given for light polarised across c, where the crystal conducts best. That polarisation's ε₁ first rises through zero at 1.85 eV, but with an ε₂ of 16 that is too damped to count as a plasmon. The lowest zero that is sharp, or has little loss, is the plasmon at 19.24 eV.", "For light polarised across c, the ε₂ of the transitions between bands is already over 1 at 0.3 eV, the lowest energy that is looked at, so no onset is given. A clear window, in which it stays under 1 just above the plasmon, is looked for only where the plasmon lies under 5 eV.", "At 633 nm, by axis, ε is 0.85 + 17i across c and −15 + 17i along c. Depending on the polarisation, it reflects 50% across c and 72% along c, a contrast of 22 points.", "The absorption of a small sphere of it in water has no strong, clear peak between 0.5 and 5 eV, but rises to 50 μm² per μm³ by 5 eV. The sphere's plasmon needs ε₁ near −3.5 and a small ε₂.", "From 0.3 eV, the lowest energy that is looked at, to 1.26 eV, ε₁ is negative for one polarisation and positive for another, and that is the widest of several such stretches. But to count as hyperbolic it has to be larger in size than ε₂ in both, and no such range is 0.05 eV wide. Within that stretch it comes nearest at 0.92 eV, where ε is −24 + 32i across c and 25 + 52i along c."]}, "run_times": {"this_property": ["r²SCAN single point with independent-particle optics (10 atoms, 384 k-points, 192-point k-mesh for the optics, 142 bands, k·p interpolation between the k-points): 76 s on 4 vCPUs (AMD EPYC)."]}}